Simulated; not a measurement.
{"formula": "CaBi3O4Br3", "space_group": "I4mm", "property": "relaxed structure and formation energy", "method": {"name": "r²SCAN+rVV10", "program": "dft", "known_error": "On layered crystals in our tests, it missed measured formation enthalpies by 0.08 eV per atom and volumes by 1.9% on average. Its competing phases and elements may have used any of our builds. Put on one zero, their energies agreed within 0.13 meV per atom in nine of ten, but about one magnetic run in fifty ended in another state."}, "notes": ["A learned potential took the relaxation's first steps, and DFT finished it. No distortion of lower symmetry was looked for, except any that an order of spins or orbitals brings, so the crystal may be unstable against one.", "The values with spin–orbit coupling rest on a further run, with no atom moved. All the others leave it out. In our tests on four compounds of Pb, formation energies lay 0.12 eV per atom below measured enthalpies on average without the coupling, and 0.03 below with it.", "The hull is built from a list of measured and predicted phases of these elements, in the same method. Most of those were relaxed by a learned potential and then loosely by DFT, which in a few left the potential's cell as it was.", "Without spin–orbit coupling, which lowers free atoms of Tl, Pb, Bi and Po, the cohesive energy is too high.", "A label such as Bi1 counts that element's sites, in the structure's order.", "Our list of phases has no other structure of this formula, so none was compared.", "The gap in r²SCAN+rVV10 is typically 20 to 30% too narrow, by our tests.", "With spin–orbit coupling a gap in r²SCAN+rVV10 is usually too narrow, so it needn't be nearer the real one than the gap without."], "structure": {"cell": {"a": 3.922, "c": 28.504}, "sites": [["Ca", "2a", 0, 0, 0], ["Bi", "2a", 0, 0, 0.2719], ["Bi", "2a", 0, 0, 0.4202], ["Bi", "2a", 0, 0, 0.6844], ["O", "4b", 0, 0.5, 0.2307], ["O", "4b", 0, 0.5, 0.4546], ["Br", "2a", 0, 0, 0.136], ["Br", "2a", 0, 0, 0.5528], ["Br", "2a", 0, 0, 0.8323]], "relaxed_in": "r²SCAN+rVV10", "before_relaxation": {"source": "a calculated one, made by putting other elements into a structure from the Materials Project or the Crystallography Open Database and relaxing it with the learned potential PET-OMat", "space_group": "I4mm", "cell": {"a": 3.964, "c": 30.375}, "sites": [["Ca", "2a", 0, 0, 0], ["Bi", "2a", 0, 0, 0.2658], ["Bi", "2a", 0, 0, 0.4235], ["Bi", "2a", 0, 0, 0.6826], ["O", "4b", 0, 0.5, 0.2262], ["O", "4b", 0, 0.5, 0.4562], ["Br", "2a", 0, 0, 0.1352], ["Br", "2a", 0, 0, 0.5506], ["Br", "2a", 0, 0, 0.8233]]}}, "values": {"formation_energy_eV_per_atom": -1.663, "energy_above_hull_meV_per_atom": 25, "cohesive_energy_eV_per_atom": 4.0, "band_gap_eV": 1.23, "gap_is_direct": false, "least_direct_gap_eV": 1.33, "density_g_per_cm3": 7.35, "volume_Å3_per_atom": 19.93, "magnetic_order": "none", "formation_energy_with_spin_orbit_eV_per_atom": -1.542, "band_gap_with_spin_orbit_eV": 0.97, "least_direct_gap_with_spin_orbit_eV": 1.07, "dimensions_of_bonding": 2, "is_polar": true, "nearest_neighbours_Å": {"Bi–O": 2.19, "Ca–O": 2.35, "Bi–Br": 3.1, "Ca–Br": 3.16}, "neighbours": {"Ca": "4 O at 2.35 Å and 4 Br at 3.16 Å", "Bi1": "4 O at 2.29 Å and 4 Br at 3.26 Å [1 more Br at 3.87 Å]", "Bi2": "4 O at 2.19 Å, 4 Ca at 3.59 Å and 5 Br (4 at 3.74 and 1 at 3.78 Å)", "Bi3": "4 O at 2.36 Å and 4 Br at 3.10 Å", "O1": "4 Bi (2 at 2.29 and 2 at 2.36 Å)", "O2": "2 Bi at 2.19 Å and 2 Ca at 2.35 Å", "Br1": "4 Bi at 3.10 Å", "Br2": "4 Ca at 3.16 Å", "Br3": "8 Bi (4 at 3.26 and 4 at 3.74 Å)"}, "shortest_distances_of_other_pairs_Å": {"Bi–Bi": 3.73, "Ca–Ca": 3.92}, "lowest_mixture_of_other_formulas": [{"formula": "BiOBr", "space_group": "P4/nmm", "share_of_atoms": 0.545, "formation_energy_eV_per_atom": -1.293, "structure_is_from": "the Materials Project"}, {"formula": "CaBiO2Br", "space_group": "Cmcm", "share_of_atoms": 0.455, "formation_energy_eV_per_atom": -2.163, "structure_is_from": "our own calculations"}], "energy_above_that_mixture_meV_per_atom": 25}, "notes_on_the_results": {"notes": ["Through its 4 O and 4 Br, Ca shares faces with 4 Ca and 4 Bi, and corners with 4 Ca. Through its 4 O and 4 Br, Bi1 shares faces with 5 Bi, edges with 8 Bi, and corners with 8 Bi. Through its 4 O and 5 Br, Bi2 shares faces with 4 Ca and 5 Bi, edges with 4 Bi, and corners with 8 Bi. Through its 4 O and 4 Br, Bi3 shares faces with 4 Bi, edges with 4 Bi, and corners with 4 Bi.", "The strongest bonds, judged by their lengths, form layers, and the shortest contact between those is Br–Br at 3.65 Å.", "The formation energy is relative to fcc Ca, rhombohedral Bi, O₂ molecules and solid Br₂.", "No moments survive from a start with parallel spins.", "The band gap is indirect, from the zone-boundary point k = (0.5, 0.5, 0) to the zone-boundary point k = (0, 0, 1). The least direct gap lies at the zone-boundary point k = (0, 0, 1). Here k is in the reciprocal axes of the conventional cell."]}, "run_times": {"relaxation_and_ground_state": ["r²SCAN+rVV10 single point, 2 runs (11 atoms): 8 s (25 k-points) and 15 s (49 k-points, spin-polarised) on 4 vCPUs (AMD EPYC).", "r²SCAN+rVV10 relaxation (11 atoms, 49 k-points, 9 steps): 25 s on 4 vCPUs (AMD EPYC).", "r²SCAN+rVV10 relaxation (11 atoms, 200 k-points, 2 steps): 8 s on 16 vCPUs (AMD EPYC).", "r²SCAN+rVV10 single point with band energies, 2 runs (11 atoms, 49 k-points): 15 s (bands at 25 k-points) and 36 s (bands at 44 k-points) on 4 vCPUs.", "r²SCAN+rVV10+SOC single point with band energies, 2 runs (11 atoms, 25 k-points): 9 s (bands at 8 k-points) and 13 s (with a search for the band edges over many further k-points) on 16 vCPUs (AMD EPYC).", "Together these used 15 vCPU-minutes."]}}